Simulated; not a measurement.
{"formula": "Rb5CuCl6", "space_group": "C2/m", "property": "effective masses", "method": {"name": "r²SCAN+rVV10 without spin–orbit coupling or phonons, as the bare bands' conductivity masses, averaged over each edge's carriers at 300 K", "program": "The DFT code and BoltzTraP2 26.3.1", "known_error": "We have no test on bands as narrow as its holes', whose masses depend strongly on the functional, and whose real carriers often hop as small polarons, while in our tests the electrons' masses of 12 semiconductors were 8% off HSE06's."}, "notes": ["A carrier's mass is the harmonic mean over directions.", "The distance to the next band is the least at one k-point, among the states within 0.1 eV of the edge.", "A density-of-states mass gives the effective density of states at 300 K, and can lie under the conductivity mass where a band isn't parabolic.", "Values are capped at 50 mₑ. A heavier mass is only rough, and the interpolation's noise can make it far too light.", "Coordinates of k are in the reciprocal axes of the conventional cell.", "The remaining notes are on the crystal's structure and ground state.", "r²SCAN binds monovalent Cu in halides too weakly against divalent Cu and the metal, by 0.3 to 0.5 eV for each Cu atom in our tests against measurement. So it makes the real CuCl, CuBr and CuI unstable, and halides with less Cu too stable.", "r²SCAN+rVV10 puts Cu's and Ag's filled d levels too high, so such a compound's gap is typically 1 to 2 eV too narrow, and can close."], "caution": "Some of these results are doubtful; see the notes after them.", "values": {"electron_mass_mₑ": 0.48, "electron_masses_by_direction_mₑ": {"at 3° from [10−1]": 0.4, "at 3° from [101]": 0.54, "along b": 0.55}, "electron_density_of_states_mass_mₑ": 0.48, "effective_density_of_conduction_states_at_300_K_per_cm3": 8.4e+18, "conduction_bottom_at": "Γ", "distance_to_the_next_conduction_band_eV": 2.19, "hole_mass_mₑ": "over 50", "hole_masses_by_direction_mₑ": {"along [101]": 42, "along [10−1]": "over 50", "along b": "over 50"}, "hole_density_of_states_mass_mₑ": 25, "effective_density_of_valence_states_at_300_K_per_cm3": 3.2e+21, "valence_top_at": "zone-boundary point k = (0, 0, 0.5)", "distance_to_the_next_valence_band_eV": 0.2}, "structure": {"cell": {"a": 7.842, "b": 13.574, "c": 7.837, "beta": 107.05}, "sites": [["Rb", "2a", 0, 0, 0], ["Rb", "4g", 0, 0.3435, 0], ["Rb", "4h", 0, 0.1777, 0.5], ["Cu", "2d", 0, 0.5, 0.5], ["Cl", "4i", 0.3188, 0, 0.6627], ["Cl", "8j", 0.233, 0.1702, 0.2319]], "relaxed_in": "r²SCAN+rVV10", "starting_structure": "a calculated one from the Alexandria database"}, "ground_state": {"method": "r²SCAN+rVV10", "program": "dft", "energy_above_hull_meV_per_atom": 86, "magnetic_order": "none"}, "notes_on_the_results": {"notes": ["Holes, whose edge lies at the zone-boundary point k = (0, 0, 0.5): 41.7 mₑ along [101], 350 along [10−1] and 580 along b, with a harmonic mean of 110. Their density-of-states mass, with all bands and valleys, is 25.5 mₑ. At the edge's own wavevector, the next band lies 0.25 eV lower. Among the states within 0.1 eV of the edge, that vertical distance falls to about 0.20 eV.", "HSE06 puts the valence top at zone-boundary point k = (0.5, 0.5, 0), so the holes' masses may differ from these."]}, "run_times": {"this_property": ["r²SCAN+rVV10 single point with band energies, 5 runs (12 atoms, 3×3×3 k-mesh): from 7 s (bands at 46 k-points) to 19 s (bands at 320 k-points) on 16 vCPUs (Intel Xeon), summing to 70 s.", "r²SCAN+rVV10 single point with band energies, 2 runs (12 atoms, 3×3×3 k-mesh): 14 s (bands at 5 k-points) and 15 s (bands at 1 k-point) on 4 vCPUs (Intel Xeon).", "BoltzTraP2, band interpolation and Boltzmann transport (12 atoms, 6 bands, 249 irreducible k-points): 10 s on 4 vCPUs (AMD EPYC).", "Together these used 21 vCPU-minutes."]}}